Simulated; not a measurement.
{"material": "amorphous C₅₇Si₂₈O₁₀H₅ at 2.458 g/cm³", "nominal_atomic_percent": {"C": 57.0, "H": 5.0, "O": 10.0, "Si": 28.0}, "how_its_cells_were_made": "Learned potentials (NEPs) cooled 6 melts of about 104 atoms (starting temperature 4000 K) at 35 to 560 K/ps, at the stated density. Of several coolings of each, the amorphous one of lowest energy was annealed by the learned potential PET-MAD. The amorphous ones were 5 from NEP89. VASP, in r²SCAN+rVV10 without spin, then relaxed each glass's atoms at 0 K. Springs hindered gas molecules from forming while it was hot, and O from bonding to C or H. The density is an input. So fast a quench leaves far more dangling bonds than a real film has, and the composition may really crystallise or unmix.", "remarks": ["Some of these results are doubtful; see the notes after them."], "cell": "Number 1 of 5. One cell's values scatter about the glass's.", "atoms_in_the_cell": {"C": 59, "H": 6, "O": 10, "Si": 29}, "structure": {"method": "A learned potential's quench, last relaxed in r²SCAN+rVV10 by our DFT code.", "cubic_cell_side_angstrom": 10.45, "positions_angstrom": {"C": [[8.16, 6.54, 4.12], [4.55, 4.66, 6.79], [4.15, 3.51, 9.41], [2.2, 0.32, 9.71], [10.4, 10.01, 2.81], [7.18, 1.9, 4.05], [6.94, 5.19, 1.96], [1.82, 4.38, 8.88], [6.66, 3.83, 9.54], [8.49, 5.67, 9.39], [6.33, 5.79, 5.49], [1.49, 4.42, 10.32], [0.08, 7.95, 3.95], [9.24, 0.11, 5.04], [8.22, 5.73, 1.87], [2.57, 7.27, 9.89], [7.55, 3.24, 8.39], [9.97, 7.51, 2.65], [2.83, 0.42, 1.62], [8.92, 6.8, 5.29], [7.61, 1.94, 5.35], [7.1, 6.09, 6.63], [5.09, 5.08, 5.55], [0.79, 0.21, 10.24], [9.45, 0.55, 3.55], [3.74, 1.0, 2.58], [0.56, 5.24, 0.61], [1.53, 7.59, 0.33], [5.05, 2.67, 1.11], [0.58, 7.59, 6.33], [0.23, 10.08, 5.4], [6.01, 5.78, 3.01], [3.18, 0.28, 0.26], [8.36, 6.66, 6.57], [8.56, 2.21, 8.52], [8.95, 1.29, 7.48], [3.39, 3.94, 7.09], [10.13, 9.47, 7.79], [9.72, 8.87, 1.83], [9.89, 0.42, 8.1], [6.61, 5.59, 7.88], [4.83, 1.86, 2.24], [10.15, 0.83, 9.43], [6.86, 6.06, 4.22], [0.52, 6.37, 7.41], [5.4, 4.85, 7.88], [0.69, 9.32, 4.01], [0.87, 0.99, 5.7], [2.33, 3.68, 6.16], [9.57, 8.54, 8.88], [8.71, 1.27, 5.96], [3.05, 3.53, 8.47], [10.23, 7.31, 5.12], [3.99, 2.98, 0.25], [0.22, 9.05, 6.62], [9.26, 1.89, 9.73], [7.55, 4.73, 8.71], [5.34, 4.02, 8.98], [8.79, 6.59, 2.84]], "H": [[7.04, 2.59, 6.0], [2.22, 6.21, 2.69], [4.23, 0.36, 0.01], [8.52, 9.73, 5.08], [6.89, 3.06, 7.55], [1.78, 9.35, 3.91]], "O": [[5.12, 8.26, 4.1], [3.19, 8.62, 5.82], [4.52, 0.74, 8.22], [5.51, 9.25, 6.65], [2.5, 6.21, 4.96], [4.78, 8.72, 9.25], [4.34, 7.96, 1.54], [6.9, 10.08, 8.68], [5.56, 6.52, 10.3], [6.83, 8.37, 2.14]], "Si": [[2.42, 7.26, 6.19], [10.25, 2.51, 5.89], [4.29, 7.6, 10.37], [2.94, 1.29, 8.3], [10.43, 4.24, 4.04], [5.38, 9.81, 8.19], [10.17, 2.22, 2.99], [9.39, 6.78, 8.17], [2.36, 4.61, 4.56], [0.17, 8.8, 0.04], [4.66, 4.61, 3.82], [2.45, 1.69, 6.03], [2.31, 3.22, 0.92], [1.99, 2.7, 3.14], [0.75, 4.35, 7.23], [1.04, 0.59, 1.64], [5.49, 2.45, 3.84], [7.82, 8.99, 9.5], [9.25, 5.05, 0.49], [5.49, 7.63, 2.65], [8.86, 2.63, 0.94], [2.17, 6.37, 8.33], [4.59, 9.24, 5.29], [7.91, 9.35, 1.42], [7.9, 0.99, 2.61], [6.69, 3.6, 0.92], [3.99, 0.88, 4.49], [1.09, 6.55, 1.8], [6.91, 6.79, 9.42]]}}, "density": {"method": "It's an input.", "g_per_cm3": 2.46}, "pressure": {"method": "The static pressure at that density, in r²SCAN+rVV10 by our DFT code.", "known_error": "It was within 1.5 GPa of VASP's in 19 films. It depends on the quench, and isn't a prediction of a deposited film's stress.", "gpa": 1.2}, "thermal_conductivity": {"method": "Calculated by the harmonic theory of Allen and Feldman, in r²SCAN+rVV10 without spin, by our plane-wave PAW DFT code. That relaxed the cell's atoms again at its volume, to 0.003 eV/Å, and found its force constants by perturbation theory, at 500 eV and the k-point (¼, ¼, ¼). They were interpolated to 4×4×4 wavevectors. The long-ranged forces of the Born charges are left out in this cell, where the filled and empty levels at that k-point, which may be a defect's, lie within 0.5 eV, and the levels there are smeared by 0.05 eV. A mode's diffusivity sums its couplings to the others by the heat flux, and we gave that sum's delta function a Gaussian's standard deviation of 2 meV, which is four spacings of the lower half of the modes. The modes have Bose–Einstein statistics, and the structure is frozen at every temperature. Anharmonicity, the long free paths of sound waves, any electrons' heat and a film's interfaces are left out.", "known_error": "It failed its check, and can read far too low. For 17 films of silicon nitride, silicon and carbon at room temperature, it gave a median 0.7 of the measured value, and 0.4 to 1.0 for eight in ten. It told them apart no better than one constant does. Hydrogenated silicon came out at a third of the measured value, and a bulk diamond-like carbon at under a tenth. Three carbon films read 0.8 to 1.5 at room temperature, and 0.4 to 0.9 at 100 K.", "cautions": ["Some of these results are doubtful; see the notes after them."], "at_300_k_w_per_m_k": 1.0, "along_x_y_and_z_at_300_k_w_per_m_k": [0.941, 0.783, 1.28], "by_temperature_w_per_m_k": {"100 K": 0.426, "150 K": 0.647, "200 K": 0.806, "250 K": 0.919, "300 K": 1.0, "400 K": 1.11, "500 K": 1.17, "600 K": 1.21}, "notes_on_the_results": {"cautions": ["In this cell, halving or doubling the Gaussian changes the value at 100 K by 11%."]}}, "notes_on_the_results": {"remarks": ["1 of the 6 melts ended with crystallites or stacked layers, and is left out."]}, "run_times": ["r²SCAN+rVV10 relaxation, perturbation theory and Allen–Feldman sums in our DFT code (104 atoms): 489 s on 16 vCPUs (AMD EPYC)."]}